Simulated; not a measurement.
{"material": "amorphous SiO₂/largely crystalline HfO₂ with an oxide layer of 75% B and 25% Pm", "family": "dipole layers between amorphous silica and largely crystalline hafnia", "design": {"dopant": "B", "codopant": "Pm", "share": 25}, "added_cations_1e14_per_cm2": {"B": 5.44, "Pm": 1.81}, "method": "Learned potentials made this structure. NEP89 quenched the two films, and PET-MAD relaxed them, and then, with every mass set to 25 u, melted the middle of the stack at 5000 K, held it at 3200 K for 4.5 ps, cooled it to 1400 K in 9 ps and then to 100 K, and relaxed it. r²SCAN in our DFT code at 500 eV (PAW, Γ point, dipole correction) then relaxed it for up to 12 steps, towards 0.12 eV/Å. Atoms tagged 0 stayed where the potentials put them, and those tagged 2 moved as one body. The undoped stacks' and crystalline oxides' values were calculated beforehand in our DFT code, with the same PAW files. A threshold shift is the vacuum step of a blank, which is the same stack with a layer of HfO₂, less this stack's. The learned potential is poor for open 4f shells, so it melted La in place of Pm, and only the DFT relaxation tells the two apart. There Pm is trivalent, with its 4f electrons held in the core, so their levels are left out of the gap.", "check_against_measurements": "This method missed its check: for six elements, differences between mean shifts were 0.32 V off, where 0.25 was allowed and predicting no change gives 0.44. That supports a large change's direction, and not its size. The other quantities are unchecked. No measured shift was compared for B. No measured shift was compared for Pm.", "limits": "There is no silicon channel, gate metal or fixed charge, and the layer was put at the interface by hand. The potentials have no explicit long-range electrostatics. PET-MAD's energies favour large dipoles more than r²SCAN's do, so it probably exaggerates differences between layers. The slab's free faces can set its gap. The melt's height is fixed by an assumed volume for each oxide, which the added thickness mostly repeats.", "note": "This is one small glass. Its step scatters from glass to glass by 0.6 to 1.2 V, depending on the layer, so only the mean of many is a prediction. A state's shares are as our DFT code divides it among the atoms, and another division would give other shares.", "caution": "Some of these results are doubtful; see the notes after them.", "zero_of_the_shifts": "The blank only adds HfO₂ to HfO₂, which should shift nothing, yet its vacuum step lies 0.26 ± 0.05 V from that of the stack with no layer, for an unknown cause. So the zero of these shifts is unsure by about that much, and those from the blank were mostly more negative than the measured ones.", "threshold_shift_of_all_cells_V": {"mean": -0.311, "standard_error": 0.077, "cells": 128, "mean_from_the_stack_with_no_layer": -0.047}, "r2SCAN": {"vacuum_step_hafnia_less_silica_eV": 0.229, "slab_gap_eV": 3.923, "highest_filled_state_shares": {"O": 0.95, "Si": 0.0, "Hf": 0.05, "B": 0.0, "Pm": 0.0}, "lowest_empty_state_shares": {"O": 0.69, "Si": 0.28, "Hf": 0.0, "B": 0.0, "Pm": 0.02}, "threshold_shift_V": -1.855, "largest_force_left_eV_per_angstrom": 0.111, "dopants": {"B": {"effective_coordination_number": 3.14, "oxygen_bond_angstrom": 1.384, "share_of_its_oxygens_on_Si": 0.19, "share_of_its_oxygens_on_Hf": 0.69}, "Pm": {"effective_coordination_number": 4.87, "oxygen_bond_angstrom": 2.333, "share_of_its_oxygens_on_Si": 0.6, "share_of_its_oxygens_on_Hf": 0.6}}, "Si_O_Si_bridges": 42, "oxygens_on_one_Si": 12, "O_O_bonds": 0}, "structure_from_the_learned_potentials": {"cell_angstrom": [10.5, 10.5, 29.0], "elements": "O O O Si O Si Si Si O O O O O O Si O Si Si O O O O O O Si O Si O O Si Si Si O Si O O O Si Si O O O O O O O O Si O O O Si O Si O O O O O O Si O Si O Si O Si O Si O Si O O O O O O O Hf O O O O O O Hf Hf Hf O Hf O Hf O O Hf O O O O O O O O O O Hf O O Hf O O O O Hf O Hf Hf O O O O Hf O Hf O O Hf O O O Hf Hf O O Hf Hf Hf Hf O Hf Hf O O Hf O B O Pm O O B B O B O O B O O O B O O Pm", "tags": "10100011111111100111100011000101010111110011101110101110000000100111000011211211212212221111122212121121122211221111222221211221111121222221222111111111111111111111", "positions_angstrom": [[4.232, 6.016, 10.597], [4.009, 0.845, 5.906], [3.73, 2.068, 13.643], [4.506, 9.771, 6.021], [3.148, 3.468, 6.373], [2.521, 4.906, 6.97], [3.027, 5.11, 9.929], [9.256, 2.951, 9.464], [7.346, 0.42, 11.472], [6.934, 5.873, 10.745], [5.318, 3.856, 14.373], [2.896, 10.039, 13.756], [1.651, 5.553, 10.639], [8.864, 6.943, 14.419], [5.832, 0.579, 10.938], [4.399, 2.02, 8.266], [7.486, 9.611, 6.212], [4.828, 3.051, 9.456], [5.906, 1.491, 15.306], [4.633, 0.298, 11.97], [9.773, 10.209, 11.974], [7.993, 0.663, 6.071], [10.472, 0.589, 6.455], [8.596, 8.468, 5.798], [8.334, 9.618, 11.497], [7.567, 4.401, 12.829], [9.773, 7.464, 6.354], [3.448, 8.718, 5.31], [9.188, 4.302, 8.483], [4.661, 2.432, 14.947], [3.411, 1.947, 6.968], [8.017, 4.788, 11.319], [0.634, 7.739, 5.464], [3.312, 0.76, 12.764], [2.069, 1.305, 7.627], [3.06, 8.203, 15.754], [2.103, 1.263, 11.776], [0.899, 2.403, 11.893], [0.306, 6.378, 11.244], [8.104, 3.361, 10.532], [2.666, 6.396, 6.262], [0.243, 10.16, 8.851], [8.674, 8.987, 10.024], [3.472, 3.572, 10.286], [9.46, 5.496, 11.065], [9.349, 5.873, 6.281], [5.691, 9.903, 9.859], [3.632, 8.63, 14.284], [0.38, 7.752, 10.376], [8.902, 1.745, 8.349], [5.681, 2.107, 10.43], [9.834, 4.478, 6.995], [5.648, 4.446, 9.076], [6.722, 4.746, 14.196], [0.092, 2.627, 10.433], [1.863, 9.152, 7.15], [10.144, 7.732, 7.931], [6.03, 9.548, 5.439], [9.42, 3.087, 6.189], [0.948, 4.583, 7.144], [9.185, 1.55, 6.749], [3.348, 5.159, 8.327], [5.673, 5.98, 9.757], [7.209, 9.273, 7.775], [2.166, 7.961, 6.035], [10.424, 1.699, 13.074], [10.107, 8.687, 9.283], [0.372, 6.631, 12.817], [1.078, 0.036, 7.511], [4.611, 9.432, 7.619], [5.838, 8.989, 8.573], [5.655, 7.423, 8.962], [0.541, 8.021, 19.949], [7.693, 8.588, 12.544], [1.82, 4.368, 23.638], [6.043, 0.759, 20.07], [8.714, 3.432, 19.546], [4.258, 0.859, 23.688], [3.627, 1.717, 18.055], [7.437, 9.536, 15.869], [1.855, 2.621, 21.681], [2.097, 6.278, 18.149], [1.818, 0.868, 23.634], [7.071, 7.862, 23.639], [0.713, 4.417, 19.844], [5.696, 4.362, 22.165], [0.448, 4.364, 22.162], [8.364, 6.111, 23.262], [1.875, 2.857, 18.554], [3.672, 6.372, 19.443], [2.603, 5.178, 15.297], [0.139, 6.328, 19.029], [3.311, 8.421, 19.374], [4.261, 4.361, 23.689], [5.696, 0.86, 22.166], [9.509, 0.864, 23.69], [10.439, 7.035, 17.187], [1.857, 9.612, 21.68], [0.132, 5.663, 15.03], [9.512, 4.363, 23.688], [10.109, 10.228, 14.316], [0.365, 0.849, 19.854], [9.828, 2.616, 21.872], [5.552, 2.388, 18.024], [0.514, 9.613, 16.369], [8.362, 9.611, 23.264], [9.832, 9.616, 21.875], [4.579, 2.611, 21.875], [6.601, 0.682, 16.979], [5.706, 7.736, 20.104], [7.106, 6.113, 21.679], [9.83, 6.113, 21.869], [7.66, 4.547, 15.475], [1.754, 6.79, 16.146], [3.252, 7.425, 13.276], [6.955, 2.542, 19.545], [8.361, 2.613, 23.265], [4.581, 9.61, 21.872], [7.107, 9.607, 21.681], [7.071, 4.365, 23.635], [1.82, 7.862, 23.632], [1.738, 9.863, 19.586], [1.857, 6.11, 21.676], [6.801, 6.106, 19.474], [10.071, 4.125, 17.128], [4.581, 6.11, 21.872], [0.445, 0.866, 22.165], [3.168, 4.433, 19.79], [8.126, 1.52, 18.01], [6.819, 9.185, 18.086], [8.949, 5.805, 16.364], [10.082, 2.525, 18.518], [9.512, 7.861, 23.685], [8.606, 6.073, 18.629], [0.448, 7.862, 22.16], [5.699, 7.86, 22.165], [3.112, 6.11, 23.261], [3.111, 2.612, 23.264], [4.261, 7.86, 23.689], [7.017, 8.0, 14.309], [3.112, 9.609, 23.263], [7.104, 2.611, 21.682], [7.068, 0.861, 23.635], [5.05, 9.61, 19.381], [5.228, 8.848, 14.348], [0.907, 0.334, 16.864], [0.51, 7.989, 14.738], [3.472, 5.307, 13.183], [0.259, 1.509, 16.677], [2.005, 0.246, 17.681], [10.106, 0.356, 13.114], [1.986, 3.888, 19.464], [3.425, 0.507, 19.74], [10.262, 6.795, 14.111], [3.504, 2.48, 16.11], [4.748, 0.012, 17.561], [7.238, 8.618, 16.916], [5.183, 6.064, 18.3], [7.364, 7.311, 16.535], [6.095, 4.35, 20.059], [0.178, 9.272, 15.093], [6.073, 6.22, 13.973], [1.422, 3.682, 12.73], [1.016, 3.385, 15.24]]}, "structure_after_r2SCAN": {"cell_angstrom": [10.5, 10.5, 29.0], "elements": "O O O Si O Si Si Si O O O O O O Si O Si Si O O O O O O Si O Si O O Si Si Si O Si O O O Si Si O O O O O O O O Si O O O Si O Si O O O O O O Si O Si O Si O Si O Si O Si O O O O O O O Hf O O O O O O Hf Hf Hf O Hf O Hf O O Hf O O O O O O O O O O Hf O O Hf O O O O Hf O Hf Hf O O O O Hf O Hf O O Hf O O O Hf Hf O O Hf Hf Hf Hf O Hf Hf O O Hf O B O Pm O O B B O B O O B O O O B O O Pm", "tags": "10100011111111100111100011000101010111110011101110101110000000100111000011211211212212221111122212121121122211221111222221211221111121222221222111111111111111111111", "positions_angstrom": [[4.311, 5.979, 10.61], [4.009, 0.845, 5.906], [4.018, 2.458, 13.352], [4.506, 9.771, 6.021], [3.148, 3.468, 6.373], [2.521, 4.906, 6.97], [3.088, 5.079, 9.938], [9.298, 2.961, 9.458], [7.487, 0.482, 11.347], [6.971, 5.864, 10.747], [5.654, 4.181, 14.172], [3.202, 10.482, 13.838], [1.714, 5.578, 10.554], [9.182, 7.235, 14.43], [5.963, 0.645, 10.851], [4.399, 2.02, 8.266], [7.486, 9.611, 6.212], [4.902, 3.071, 9.401], [6.234, 1.771, 14.917], [4.754, 0.461, 11.876], [9.911, 10.225, 11.825], [7.993, 0.663, 6.071], [10.472, 0.589, 6.455], [8.596, 8.468, 5.798], [8.458, 9.675, 11.387], [7.942, 4.687, 12.871], [9.773, 7.464, 6.354], [3.448, 8.718, 5.31], [9.188, 4.302, 8.483], [4.991, 2.739, 14.649], [3.411, 1.947, 6.968], [8.192, 4.904, 11.289], [0.634, 7.739, 5.464], [3.497, 1.07, 12.669], [2.069, 1.305, 7.627], [3.47, 8.515, 15.616], [2.213, 1.416, 11.731], [0.954, 2.503, 11.811], [0.443, 6.469, 11.152], [8.229, 3.427, 10.598], [2.666, 6.396, 6.262], [0.243, 10.16, 8.851], [8.718, 8.933, 9.964], [3.57, 3.556, 10.26], [9.568, 5.655, 10.904], [9.349, 5.873, 6.281], [5.747, 9.911, 9.85], [4.028, 9.078, 14.201], [0.566, 7.83, 10.279], [8.902, 1.745, 8.349], [5.866, 2.156, 10.285], [9.834, 4.478, 6.995], [5.698, 4.48, 8.994], [7.066, 5.043, 14.203], [0.195, 2.677, 10.311], [1.863, 9.152, 7.15], [10.144, 7.732, 7.931], [6.03, 9.548, 5.439], [9.42, 3.087, 6.189], [0.948, 4.583, 7.144], [9.185, 1.55, 6.749], [3.348, 5.159, 8.327], [5.734, 5.976, 9.728], [7.209, 9.273, 7.775], [2.166, 7.961, 6.035], [10.422, 1.771, 12.872], [10.163, 8.686, 9.258], [0.497, 6.841, 12.678], [1.078, 0.036, 7.511], [4.611, 9.432, 7.619], [5.838, 8.989, 8.573], [5.655, 7.423, 8.962], [1.075, 8.522, 19.622], [7.83, 8.666, 12.448], [2.446, 4.878, 23.263], [6.558, 1.301, 19.705], [9.36, 3.666, 19.21], [4.885, 1.369, 23.313], [4.122, 2.218, 17.807], [7.91, 9.777, 15.696], [2.481, 3.132, 21.306], [2.53, 6.704, 17.928], [2.445, 1.378, 23.259], [7.698, 8.373, 23.264], [1.311, 4.935, 19.577], [6.322, 4.873, 21.79], [1.074, 4.875, 21.787], [8.991, 6.622, 22.887], [2.28, 3.262, 18.208], [4.092, 6.777, 19.22], [3.042, 5.578, 15.018], [0.617, 6.763, 18.866], [3.842, 8.859, 19.097], [4.888, 4.871, 23.314], [6.322, 1.371, 21.791], [10.135, 1.374, 23.315], [10.847, 7.376, 16.989], [2.483, 10.123, 21.305], [0.518, 5.943, 14.874], [10.138, 4.873, 23.313], [10.239, 10.326, 14.165], [0.882, 1.245, 19.461], [10.454, 3.126, 21.497], [6.087, 2.837, 17.613], [1.049, 9.922, 16.091], [8.989, 10.121, 22.889], [10.459, 10.126, 21.5], [5.206, 3.121, 21.5], [7.024, 1.12, 16.646], [6.303, 8.255, 19.737], [7.732, 6.624, 21.304], [10.457, 6.624, 21.494], [7.905, 4.894, 15.538], [2.152, 7.122, 15.95], [3.724, 7.975, 13.058], [7.512, 3.041, 19.166], [8.988, 3.123, 22.89], [5.207, 10.12, 21.497], [7.734, 10.118, 21.306], [7.697, 4.875, 23.26], [2.447, 8.372, 23.257], [2.276, 10.275, 19.213], [2.483, 6.62, 21.301], [7.256, 6.664, 18.948], [10.549, 4.349, 16.77], [5.208, 6.621, 21.497], [1.071, 1.377, 21.79], [3.728, 4.75, 19.337], [8.633, 1.901, 17.569], [7.326, 9.804, 17.913], [9.436, 6.01, 16.288], [10.552, 2.693, 18.089], [10.139, 8.372, 23.31], [9.17, 6.249, 18.442], [1.074, 8.372, 21.785], [6.326, 8.371, 21.79], [3.738, 6.62, 22.886], [3.737, 3.123, 22.888], [4.887, 8.37, 23.314], [7.36, 8.307, 14.292], [3.739, 10.12, 22.888], [7.731, 3.122, 21.307], [7.694, 1.372, 23.26], [5.546, 10.108, 19.118], [5.627, 9.266, 14.315], [1.5, 0.676, 16.461], [0.889, 8.241, 14.53], [4.173, 5.914, 13.154], [0.858, 1.829, 16.165], [2.569, 0.647, 17.312], [10.203, 0.433, 12.952], [2.479, 4.286, 19.111], [3.914, 0.995, 19.433], [10.567, 7.051, 14.012], [3.876, 2.855, 15.828], [5.21, 0.483, 17.283], [7.713, 9.03, 16.866], [5.518, 6.527, 17.989], [7.765, 7.664, 16.795], [6.718, 4.868, 19.639], [0.529, 9.51, 14.901], [6.378, 6.518, 13.983], [1.417, 3.792, 12.639], [1.538, 3.774, 14.981]]}, "notes_on_the_results": {"known_limit": "Where our DFT code holds a lanthanide's 4f shell in the core, it uses pslibrary's PAW files with an added f projector. That projector was set by agreement with VASP, so a repeat in VASP isn't wholly independent. "}, "run_times": ["melt and quench of 2 cells with the learned potential PET-MAD, 64 runs (164 atoms): 3,337 to 7,454 s each on 4 vCPUs (AMD EPYC).", "r²SCAN relaxation in our DFT code, 128 runs (164 atoms): 127 to 736 s each on 16 vCPUs (AMD EPYC, Intel Xeon).", "HSE06 single point in our DFT code, 4 runs (164 atoms): 388 to 731 s each on 16 vCPUs (AMD EPYC, Intel Xeon)."]}